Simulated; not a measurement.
{"material": "amorphous Si₆₀H₄₀ at 2.170 g/cm³", "nominal_atomic_percent": {"H": 40.0, "Si": 60.0}, "how_its_cells_were_made": "Learned potentials (NEPs) cooled 6 melts of about 140 atoms (starting temperature 1800 to 2000 K) at 62 to 280 K/ps, at the stated density. Of several coolings of each, the amorphous one of lowest energy was annealed by the learned potential PET-MAD. The amorphous ones were 6 from NEP89. VASP, in r²SCAN+rVV10 without spin, then relaxed each glass's atoms at 0 K. Springs hindered gas molecules from forming while it was hot. The density is an input. So fast a quench leaves far more dangling bonds than a real film has, and the composition may really crystallise or unmix.", "cell": "Number 6 of 6. One cell's values scatter about the glass's.", "atoms_in_the_cell": {"H": 56, "Si": 84}, "structure": {"method": "A learned potential's quench, last relaxed in r²SCAN+rVV10 by our DFT code.", "cubic_cell_side_angstrom": 12.273, "positions_angstrom": {"H": [[1.38, 8.48, 10.71], [1.06, 0.68, 2.39], [7.54, 4.31, 0.15], [11.57, 7.17, 3.19], [10.22, 4.86, 1.24], [10.09, 11.02, 9.58], [2.6, 9.76, 4.24], [9.91, 9.12, 8.17], [9.22, 0.28, 9.15], [0.71, 11.0, 3.7], [11.86, 9.45, 2.51], [8.99, 8.72, 4.65], [0.78, 6.98, 6.17], [11.38, 11.69, 1.94], [11.43, 6.71, 5.37], [10.57, 2.65, 3.28], [8.5, 1.11, 7.05], [0.9, 1.86, 6.3], [4.98, 9.58, 0.82], [3.32, 10.02, 1.28], [0.32, 4.74, 6.12], [10.82, 2.28, 7.79], [11.86, 4.3, 8.59], [10.06, 11.59, 7.4], [1.03, 8.47, 4.16], [0.02, 1.06, 4.2], [11.96, 4.48, 2.41], [1.18, 3.14, 9.8], [1.07, 8.67, 7.98], [11.22, 4.72, 4.12], [0.56, 2.23, 2.28], [2.66, 4.49, 6.29], [0.16, 3.46, 0.31], [1.03, 6.25, 4.22], [12.01, 4.3, 10.87], [3.9, 5.76, 8.27], [1.05, 7.77, 0.72], [1.08, 3.32, 7.35], [0.72, 3.4, 4.43], [1.0, 1.25, 8.46], [11.06, 2.45, 5.64], [2.01, 8.83, 2.36], [9.85, 8.28, 2.54], [4.29, 8.85, 3.18], [10.99, 0.76, 8.96], [10.0, 0.58, 10.95], [0.26, 12.08, 6.11], [9.28, 10.47, 1.9], [4.83, 9.75, 5.09], [8.57, 11.64, 11.44], [6.63, 2.46, 0.27], [3.74, 7.54, 1.32], [11.1, 8.18, 6.6], [7.94, 0.5, 0.28], [9.4, 6.46, 4.23], [9.43, 4.86, 2.82]], "Si": [[4.07, 2.77, 10.86], [0.34, 0.77, 11.61], [6.02, 11.2, 2.8], [2.44, 5.01, 1.74], [8.43, 6.71, 7.21], [3.52, 11.87, 11.22], [7.55, 2.46, 2.41], [9.5, 4.78, 6.77], [11.82, 5.75, 11.13], [6.16, 11.79, 8.89], [0.96, 2.0, 4.83], [7.4, 2.62, 9.56], [2.47, 5.8, 8.73], [4.77, 3.19, 4.46], [8.97, 1.21, 1.1], [11.35, 5.25, 5.5], [6.35, 5.94, 7.87], [9.71, 8.09, 1.07], [2.74, 9.98, 12.16], [6.12, 1.82, 11.31], [4.06, 8.45, 10.91], [1.85, 3.6, 8.56], [0.68, 10.57, 8.78], [9.94, 11.75, 2.29], [9.44, 0.02, 4.43], [4.97, 6.7, 6.16], [3.2, 8.01, 2.63], [8.04, 0.77, 8.43], [3.12, 1.57, 4.18], [11.62, 6.87, 9.1], [7.24, 10.47, 6.3], [6.17, 9.59, 4.46], [9.54, 7.82, 8.84], [6.3, 7.31, 4.36], [6.21, 0.25, 5.76], [4.63, 4.96, 11.27], [1.38, 11.51, 2.48], [10.47, 1.77, 11.73], [3.93, 12.18, 5.63], [11.02, 9.54, 12.02], [0.64, 3.59, 1.7], [9.52, 10.85, 6.22], [3.44, 8.3, 6.79], [0.01, 8.79, 10.18], [5.84, 11.8, 11.25], [11.92, 8.53, 3.66], [8.3, 5.07, 11.38], [10.05, 5.97, 0.27], [7.38, 8.12, 0.98], [6.45, 5.9, 10.2], [9.36, 10.57, 10.79], [6.32, 7.91, 11.25], [6.3, 10.24, 0.75], [3.63, 1.5, 1.76], [6.37, 2.55, 6.01], [8.26, 3.61, 5.25], [7.28, 0.58, 3.76], [10.02, 2.24, 4.6], [2.41, 6.12, 3.73], [11.16, 9.35, 5.69], [2.92, 11.13, 9.09], [3.66, 5.02, 5.31], [5.34, 2.98, 2.18], [9.45, 3.37, 10.35], [1.43, 7.34, 7.43], [8.5, 7.36, 4.99], [8.02, 4.6, 3.16], [4.78, 5.0, 1.29], [0.11, 0.42, 9.32], [4.23, 9.23, 8.73], [0.59, 10.85, 0.36], [2.5, 1.55, 12.01], [5.99, 3.64, 7.99], [4.11, 0.44, 7.93], [2.76, 10.17, 5.65], [2.94, 6.45, 10.86], [3.94, 2.65, 8.56], [0.62, 10.68, 6.47], [3.71, 11.77, 2.77], [6.47, 9.59, 8.27], [1.33, 6.39, 0.2], [7.9, 8.97, 9.98], [6.5, 6.29, 2.32], [10.56, 3.61, 8.39]]}}, "density": {"method": "It's an input.", "g_per_cm3": 2.17}, "pressure": {"method": "The static pressure at that density, in r²SCAN+rVV10 by our DFT code.", "known_error": "It was within 1.5 GPa of VASP's in 19 films. It depends on the quench, and isn't a prediction of a deposited film's stress.", "gpa": 7.4}, "thermal_conductivity": {"method": "Calculated by the harmonic theory of Allen and Feldman, in r²SCAN+rVV10 without spin, by our plane-wave PAW DFT code. That relaxed the cell's atoms again at its volume, to 0.003 eV/Å, and found its force constants by perturbation theory, at 500 eV and the k-point (¼, ¼, ¼). They were interpolated to 4×4×4 wavevectors, with the long-ranged forces of the Born charges. A mode's diffusivity sums its couplings to the others by the heat flux, and we gave that sum's delta function a Gaussian's standard deviation of 1.1 meV, which is four spacings of the lower half of the modes. The modes have Bose–Einstein statistics, and the structure is frozen at every temperature. Anharmonicity, the long free paths of sound waves, any electrons' heat and a film's interfaces are left out.", "known_error": "It failed its check, and can read far too low. For 17 films of silicon nitride, silicon and carbon at room temperature, it gave a median 0.7 of the measured value, and 0.4 to 1.0 for eight in ten. It told them apart no better than one constant does. Hydrogenated silicon came out at a third of the measured value, and a bulk diamond-like carbon at under a tenth. Three carbon films read 0.8 to 1.5 at room temperature, and 0.4 to 0.9 at 100 K.", "at_300_k_w_per_m_k": 0.616, "along_x_y_and_z_at_300_k_w_per_m_k": [0.659, 0.612, 0.578], "by_temperature_w_per_m_k": {"100 K": 0.367, "150 K": 0.473, "200 K": 0.541, "250 K": 0.586, "300 K": 0.616, "400 K": 0.652, "500 K": 0.672, "600 K": 0.684}}, "dielectric_response": {"method": "Perturbation theory in r²SCAN+rVV10 by our DFT code, on a shifted 2×2×2 mesh, with the ions' part from the harmonic modes at Γ. One soft mode can dominate that part in a cell.", "known_error": "These weren't checked against measurements, and defect levels in a quenched cell's gap can inflate them. In 16 cells the electronic constant was a median 7% above that of a method in VASP, and the static one 11%.", "electronic_dielectric_constant": 11.6, "static_dielectric_constant": 14.2, "mean_born_charges_e": {"H": -0.61, "Si": 0.4}}, "run_times": ["r²SCAN+rVV10 relaxation, perturbation theory with a field and Allen–Feldman sums in our DFT code (140 atoms): 2,548 s on 16 vCPUs (AMD EPYC)."]}